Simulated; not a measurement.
{"formula": "Dy2O3", "space_group": "Ia-3", "property": "an insulator's quasiparticle gap, as photoemission measures it", "method": {"name": "a repeat of G₀W₀, starting from the crystal as relaxed in r²SCAN", "program": "Our DFT code for the ground state", "settings": {"start": "r²SCAN"}, "as_run": ["VASP couldn't repeat G₀W₀ from r²SCAN. VASP has no PAW file for GW of Dy."], "the_first_calculation_in_general": "One step of many-body perturbation theory corrects a starting functional's band edges for screened exchange and correlation. Excitons, phonons and spin–orbit coupling, which usually lower absorption edges, are left out. Started from r²SCAN it averaged 0.1 eV above 24 simple solids' measured gaps, and started from HSE06 0.3, scattering by 0.2. From r²SCAN, shallow filled d levels left gaps too narrow, by 1.4 eV in CuCl and 0.5 in ZnO, probably partly because our basis is incomplete. Our DFT code calculates the quasiparticle levels. Our own scripts extrapolate them in plane waves and k-points, interpolate the corrections onto the crystal's denser bands, and for heavy atoms may estimate spin–orbit coupling from its effect in r²SCAN.", "caveats": ["Our PAW files hold the 4f electrons of Dy in the core, as those of a trivalent ion, so its 4f moments and levels are left out unless a method treats that shell by name."]}, "values": {}, "structure": {"cell": {"a": 10.598}, "sites": [["Dy", "8a", 0, 0, 0], ["Dy", "24d", 0.2825, 0, 0.25], ["O", "48e", 0.0986, 0.141, 0.6295]], "relaxed_in": "r²SCAN", "starting_structure": "a calculated one from the Materials Project"}, "notes_on_the_results": {"notes": ["VASP couldn't repeat G₀W₀ from r²SCAN. VASP has no PAW file for GW of Dy."]}}